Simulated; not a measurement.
{"formula": "Bi2CuRuO6", "space_group": "P2_1/c", "property": "Bader charges", "method": {"name": "r²SCAN+U (U = 3 eV on Cu), with Bader's analysis of the density", "program": "our DFT code", "known_error": "In our tests on over 100 crystals, our DFT code's and VASP's mean charges of an element differed by 0.01 e in the median, and by about 0.3 e at most, in perchlorates, where our DFT code's match a calculation with all the electrons."}, "notes": ["A Bader charge is not an oxidation state: in a salt it's usually smaller, and in an alloy it also counts how the atoms share the space.", "Our own script averages the atoms' charges, and gives any maximum of the density on a bond between two like atoms of a non-metal or metalloid to those atoms.", "The values leave out spin–orbit coupling.", "The remaining notes are on the crystal's structure and ground state.", "The ground state's two gaps alone don't show whether spin–orbit coupling has inverted the bands.", "With spin–orbit coupling a gap in r²SCAN+U is usually too narrow, unless the bands are inverted, so it needn't be nearer the real one than the gap without.", "The magnetic orders were compared without spin–orbit coupling, which is strong on Ru, and can change which is lowest.", "r²SCAN+U can choose the wrong magnetic order, or give one to a crystal that really has none."], "caution": "The crystal's structure or ground state is in some doubt; see the notes after the results.", "values": {"mean_charges_e": {"Bi": 2.0, "Cu": 0.83, "Ru": 1.98, "O": -1.14}, "mean_basin_volumes_Å3": {"Bi": 16.6, "Cu": 11.3, "Ru": 9.9, "O": 11.9}}, "structure": {"cell": {"a": 5.493, "b": 6.131, "c": 9.166, "beta": 125.37}, "sites": [["Bi", "4e", 0.2412, 0.0633, 0.7486], ["Cu", "2a", 0, 0, 0], ["Ru", "2d", 0.5, 0, 0.5], ["O", "4e", 0.1488, 0.1505, 0.459], ["O", "4e", 0.2921, 0.7181, 0.4395], ["O", "4e", 0.3697, 0.0478, 0.2507]], "relaxed_in": "r²SCAN+U (U = 3 eV on Cu)", "starting_structure": "a calculated one from the Alexandria database"}, "ground_state": {"method": "r²SCAN+U", "program": "our DFT code", "energy_above_hull_meV_per_atom": 78, "magnetic_order": "antiferromagnetic"}, "notes_on_the_results": {"notes": ["The remaining notes are on the crystal's structure and ground state.", "The crystal has moments on Ru, which has no U, and in our tests on such compounds so narrow a gap in r²SCAN+U was typically a seventh of HSE06's."]}, "run_times": {"this_property": ["Our DFT code, r²SCAN+U single point with Bader charges (20 atoms, 144 k-points, spin-polarised): 86 s on 16 vCPUs (AMD EPYC)."]}}